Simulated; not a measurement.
{"formula": "Cs2Cu3IrF12", "space_group": "R-3m", "property": "relaxed structure and formation energy", "method": {"name": "r²SCAN", "program": "Our DFT code, and our DFT code for spin–orbit coupling, in r²SCAN's locally collinear form", "known_error": "On oxides and halides in our tests, it missed measured formation enthalpies by 0.07 eV per atom and volumes by 1% on average. Its competing phases and elements may have used any of our builds. Put on one zero, their energies agreed within 0.13 meV per atom in nine of ten, but about one magnetic run in fifty ended in another state."}, "notes": ["The values with spin–orbit coupling rest on a further run, with no atom moved and the spins started along c. All the others leave it out. In our tests on six compounds, our DFT code and VASP differed by 0.01 eV per atom on average in the coupling's effect on the formation energy.", "The hull is built from a list of measured and predicted phases of these elements, in the same method. Most of those were relaxed by a learned potential and then loosely by DFT, which in a few left the potential's cell as it was.", "In our tests the cohesive energies of 22 transition metals missed by 0.4 eV per atom on average, and a compound carries its elements' errors in proportion.", "A label such as F1 counts that element's sites, in the structure's order.", "The formation energy is relative to bcc Cs, fcc Cu, fcc Ir and F₂ molecules.", "Our list of phases has no other structure of this formula, so none was compared.", "The magnetic orders were compared without spin–orbit coupling, which is strong on Ir, and can change which is lowest.", "r²SCAN can choose the wrong magnetic order, or give one to a crystal that really has none."], "caution": "Some of these results are doubtful; see the notes after them.", "values": {"formation_energy_eV_per_atom": -2.141, "energy_above_hull_meV_per_atom": 0, "cohesive_energy_eV_per_atom": 3.85, "band_gap_eV": 0.43, "gap_is_direct": false, "least_direct_gap_eV": 0.54, "density_g_per_cm3": 5.02, "volume_Å3_per_atom": 16.12, "magnetic_order": "ferrimagnetic", "kind_of_order_is_decided_in_this_method": false, "net_moment_μB_per_formula_unit": 2.0, "formation_energy_with_spin_orbit_eV_per_atom": -2.159, "band_gap_with_spin_orbit_eV": 0.66, "dimensions_of_bonding": 3, "is_polar": false, "nearest_neighbours_Å": {"Cu–F": 1.89, "Ir–F": 1.95, "Cs–F": 3.11}, "neighbours": {"Cs": "15 F at 3.11 to 3.58 Å", "Cu": "6 F (4 at 1.89 and 2 at 2.32 Å) [CuF₆ octahedron, uneven bonds, angles 86 to 94°]", "Ir": "6 F at 1.95 Å [IrF₆ octahedron, angles 87 to 93°]", "F1": "2 Cu at 1.89 Å (138° apart) and 2 Cs at 3.11 and 3.58 Å", "F2": "1 Ir at 1.95 Å, 1 Cu at 2.32 Å (Ir–F–Cu 133°) and 3 Cs (1 at 3.29 and 2 at 3.56 Å)"}, "shortest_distances_of_other_pairs_Å": {"Cu–Cu": 3.54, "Cu–Ir": 3.92}, "lowest_mixture_of_other_formulas": [{"formula": "CuF2", "space_group": "P2_1/c", "share_of_atoms": 0.5, "formation_energy_eV_per_atom": -1.833, "structure_is_from": "the Materials Project"}, {"formula": "Cs2IrF6", "space_group": "P-3m1", "share_of_atoms": 0.5, "formation_energy_eV_per_atom": -2.447, "structure_is_from": "the Materials Project"}], "energy_above_that_mixture_meV_per_atom": -1}, "structure": {"cell": {"a": 7.08, "c": 20.05}, "sites": [["Cs", "6c", 0, 0, 0.3897], ["Cu", "9d", 0.5, 0, 0.5], ["Ir", "3a", 0, 0, 0], ["F", "18h", 0.1299, 0.8701, 0.1843], ["F", "18h", 0.1335, 0.8665, 0.9471]], "relaxed_in": "r²SCAN", "before_relaxation": {"source": "a guess, made by putting other elements into another crystal's structure, and relaxing or resizing it with learned potentials", "space_group": "R-3m", "cell": {"a": 7.079, "c": 19.915}, "sites": [["Cs", "6c", 0, 0, 0.3877], ["Cu", "9d", 0.5, 0, 0.5], ["Ir", "3a", 0, 0, 0], ["F", "18h", 0.1281, 0.8719, 0.182], ["F", "18h", 0.1342, 0.8658, 0.9468]]}}, "notes_on_the_results": {"notes": ["A learned potential took the relaxation's first steps, and DFT finished it. Its relaxation looked for no distortion of lower symmetry, except any that an order of spins or orbitals brings. A separate calculation of its harmonic phonons, in the same method, gave an imaginary mode. That may mean that the crystal would distort at 0 K, but in a metal or a magnet it can also be only an error of that calculation. These values are for the structure as given.", "Through its 6 F, Cu shares corners with 4 Cu (Cu–F–Cu 138°) and 2 Ir. Through its 6 F, Ir shares corners with 6 Cu. That count leaves out Cs.", "The relaxed crystal is itself among the listed phases, one built by analogy with a form of Cs₂Cu₃CoF₁₂.", "The magnetic order is undecided, since the states that were compared may fill their orbitals differently.", "In its magnetic order, a distortion strains the crystal by up to 0.8% and shifts atoms by up to 0.06 Å, which is averaged out in the structure that is given. Before that averaging, Ir has 6 F (4 at 1.93 and 2 at 1.99 Å).", "The band gap is indirect, from Γ to the zone-boundary point k = (0, 0.5, 1). Both edges of the gap belong to the minority spin. The least direct gap within one spin lies at the zone-boundary point k = (0, 0.5, 1). Here k is in the reciprocal axes of the conventional cell.", "Without a U, the gap in r²SCAN of a compound with moments on an open d shell can be several times too narrow.", "The two runs' gaps are 0.69 eV with the coupling and 0.46 eV without it, and the gap that is given adds that change to the ground state's own. With the coupling, single spins ended up to 65° from their starting order and axis, so its changes include that.", "With spin–orbit coupling, Ir's spin density can point many ways within each atom, and r²SCAN has no unique form for that. The run with it takes the locally collinear form, which follows the spin's direction at each point. The gap and Ir's spin can depend strongly on that choice, and on the code. The projected form, which is our DFT code's default and takes only the spin along one axis, tends to give narrower gaps, and the multicollinear form wider ones. None is known to be the most accurate. We haven't tested this form's energies or densities of states against another code."]}, "run_times": {"relaxation_and_ground_state": ["The learned potential PET-MAD, first guess at the structure, which DFT may not use (18 atoms): 14 s on 4 vCPUs (Intel Xeon).", "Our DFT code, r²SCAN single point, 3 runs (18 atoms): from 11 s (4×4×4 k-mesh, light settings) to 22 s (50 k-points, spin-polarised) on 4 vCPUs (Intel Xeon), summing to 50 s.", "Our DFT code, r²SCAN single point, 10 runs (spin-polarised): from 9 s (18 atoms, 4×4×4 k-mesh, light settings) to 2.1 min (36 atoms, 100 k-points) on 16 vCPUs, summing to 5.6 min.", "Our DFT code, r²SCAN relaxation, 3 runs (spin-polarised): from 33 s (18 atoms, 4×4×4 k-mesh, 7 steps) to 93 s (36 atoms, 36 k-points, 7 steps) on 16 vCPUs (Intel Xeon), summing to 3.5 min.", "Our DFT code, r²SCAN single point (18 atoms, 4×4×4 k-mesh, spin-polarised, light settings): 34 s on 4 vCPUs (Intel Xeon).", "Our DFT code, r²SCAN single point, 2 runs (36 atoms, 32 k-points, spin-polarised, light settings): 15 to 76 s each on 16 vCPUs.", "Our DFT code, r²SCAN relaxation, unconverged (36 atoms, 36 k-points, spin-polarised, 27 steps): 16 min on 16 vCPUs (Intel Xeon).", "Our DFT code, r²SCAN single point with band energies, 2 runs (18 atoms, 200 k-points, spin-polarised): 22 s (bands at 27 k-points) and 45 s (bands at 132 k-points) on 16 vCPUs (AMD EPYC).", "Our DFT code, r²SCAN single point with band energies (18 atoms, 48 k-points, bands at 16 k-points, spin-polarised): 46 s on 16 vCPUs (Intel Xeon).", "Our DFT code, r²SCAN+SOC single point with band energies (18 atoms, 48 k-points, bands at 16 k-points, with a search for the band edges over many further k-points): 2.8 min on 16 vCPUs (Intel Xeon).", "Together these used 8.4 vCPU-hours."]}}